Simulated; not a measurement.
{"formula": "Ti6GeN", "space_group": "R-3m", "property": "orbital make-up of the electronic states", "method": {"name": "r²SCAN, with Löwdin's projections of the states", "program": "our DFT code", "known_error": "In our tests on 61 crystals, our DFT code and VASP agreed within 0.05 eV on a centre and 1 point on a share nine times in ten, but another choice of orbitals often changes a share by 10 to 60% of itself, and typically moves a centre by 0.1 eV, or by 0.3 for an early metal's d and 0.7 for a metal's p."}, "notes": ["Our DFT code projects the states on free atoms' orbitals, made orthogonal by Löwdin's method, and our own script averages over energy, so counts and shares are approximate.", "A shell's centre is the mean energy of the middle 80% of its filled states, over all its element's atoms, and its marks are the means around their 10% and 90% points. Its count includes its share of the bonds, so a formally empty shell has one too.", "What a shell has below the lowest energy that is counted, as in the 2s bands of N, O and F, is left out, so its count can be short.", "Energies are from the Fermi level, and states are counted down to −12 eV, or −17 for Ge 4s. A shell may have gaps between its marks, so its centre is a mean and needn't be a level. Weight in a distant band can pull a mark far out, and the centre too.", "Densities of states are of both spins, and are converged to about 5%, except beside narrow peaks and in dips. Those at the Fermi level are averaged over about 0.1 eV, so beside a steep edge they take in its tail.", "The rest of the states lies in shells that aren't named, such as most elements' outer s, or in no orbital, as between the atoms. Most metals' empty p shells aren't projected on, so their neighbours' counts and shares take in part of that weight."], "values": {"filled_shells": {"Ti 3d": {"electrons_per_atom": 2.9, "centre_eV": -1.54, "lower_mark_eV": -4.6, "upper_mark_eV": -0.4}, "Ge 4s": {"electrons_per_atom": 1.4, "centre_eV": -9.32, "lower_mark_eV": -9.5, "upper_mark_eV": -7.1}, "Ge 4p": {"electrons_per_atom": 3.4, "centre_eV": -3.15, "lower_mark_eV": -4.7, "upper_mark_eV": -1.6}, "N 2p": {"electrons_per_atom": 4.2, "centre_eV": -5.68, "lower_mark_eV": -6.1, "upper_mark_eV": -3.6}}, "states_at_the_fermi_level_per_eV_per_atom": 0.44, "mean_states_per_eV_per_atom_in_ranges_from_the_fermi_level": {"−1.5 to 0 eV": 0.93, "−0.3 to 0 eV": 0.41, "0 to 0.3 eV": 0.7, "0 to 1.5 eV": 1.09}, "shares_at_the_fermi_level_percent": {"Ti 3d": 93, "Ge 4p": 1, "N 2p": 1, "the rest": 4}, "states_at_the_fermi_level_per_eV_per_atom_of_its_element": {"Ti 3d": 0.55, "Ge 4s": 0.004, "Ge 4p": 0.049, "N 2p": 0.03}}, "structure": {"cell": {"a": 7.839, "c": 6.857}, "sites": [["Ti", "18h", 0.1299, 0.8701, 0.651], ["Ge", "3a", 0, 0, 0], ["N", "3b", 0, 0, 0.5]], "relaxed_in": "r²SCAN", "starting_structure": "a calculated one from the Alexandria database"}, "ground_state": {"method": "r²SCAN", "program": "our DFT code", "energy_above_hull_meV_per_atom": 84, "magnetic_order": "none"}, "notes_on_the_results": {"notes": ["Within 1.5 eV of the Fermi level the density of states, per eV and atom and averaged over about 0.1 eV, is highest (1.72) at +1.40 eV. Within 1.5 eV of the Fermi level it is lowest (0.38) at −0.10 eV."]}, "run_times": {"this_property": ["Our DFT code, r²SCAN single point with density of states (8 atoms, 8×8×8 k-mesh, 14×14×14 k-mesh for the density of states): 15 s on 16 vCPUs (AMD EPYC)."]}}